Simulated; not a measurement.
{"formula": "La2CdCl8", "space_group": "C2/m", "property": "orbital make-up of the electronic states", "method": {"name": "r²SCAN+rVV10, with Löwdin's projections of the states", "program": "our DFT code", "known_error": "In our tests on 61 crystals, our DFT code and VASP agreed within 0.05 eV on a centre and 1 point on a share nine times in ten, but another choice of orbitals often changes a share by 10 to 60% of itself, and typically moves a centre by 0.1 eV, or by 0.3 for an early metal's d and 0.7 for a metal's p."}, "notes": ["Our DFT code projects the states on free atoms' orbitals, made orthogonal by Löwdin's method, and our own script averages over energy, so counts and shares are approximate.", "A shell's centre is the mean energy of the middle 80% of its filled states, over all its element's atoms, and its marks are the means around their 10% and 90% points. Its count includes its share of the bonds, so a formally empty shell has one too.", "In our tests against measurement (in arXiv:1505.05245 and arXiv:2007.11150), r²SCAN put the d states of Zn and Cd 1.6 to 3.2 eV too high.", "The shares of the highest filled and the lowest empty state are means over any states that are degenerate with them. Those within 0.3 eV can differ, since a flatter band nearby can outweigh that state.", "The rest of the states lies in shells that aren't named, such as most elements' outer s, or in no orbital, as between the atoms. Most metals' empty p shells aren't projected on, so their neighbours' counts and shares take in part of that weight.", "The d shell of La is wide enough to take in part of the neighbours' states, so its weight in the filled states can be too high.", "The f shell of La is empty in the free atom, so its count is mixed in from other states, and its weight in the filled states depends much on the projection.", "r²SCAN puts the empty f levels of La too low, so their share of the lowest empty states can be too high.", "The remaining notes are on the crystal's structure and ground state.", "The gap of a halide in r²SCAN+rVV10 is typically 25 to 35% too narrow, by our tests."], "values": {"filled_shells": {"La 5d": {"electrons_per_atom": 1.6, "centre_eV": null, "lower_mark_eV": null, "upper_mark_eV": -1.2}, "La 4f": {"electrons_per_atom": 0.2, "centre_eV": -1.3, "lower_mark_eV": -2.3, "upper_mark_eV": -0.5}, "Cd 4d": {"electrons_per_atom": 10.0, "centre_eV": -6.57, "lower_mark_eV": -6.8, "upper_mark_eV": -6.1}, "Cl 3p": {"electrons_per_atom": 5.5, "centre_eV": -1.58, "lower_mark_eV": -2.9, "upper_mark_eV": -0.4}}, "shares_within_0.3_eV_of_the_valence_band_top_percent": {"Cl 3p": 96, "Cd 4d": 2, "La 5d": 1, "La 4f": 1, "the rest": 1}, "shares_within_0.3_eV_of_the_conduction_band_bottom_percent": {"La 4f": 91, "La 5d": 5, "Cl 3p": 1, "the rest": 3}, "shares_of_the_highest_filled_state_percent": {"Cl 3p": 97, "Cd 4d": 2, "La 4f": 1, "the rest": 1}, "shares_of_the_lowest_empty_state_percent": {"La 4f": 52, "La 5d": 34, "Cl 3p": 6, "the rest": 8}}, "structure": {"cell": {"a": 19.907, "b": 4.072, "c": 7.232, "beta": 92.22}, "sites": [["La", "4i", 0.3419, 0, 0.6782], ["Cd", "2a", 0, 0, 0], ["Cl", "4i", 0.1044, 0, 0.5297], ["Cl", "4i", 0.133, 0, 0.0296], ["Cl", "4i", 0.264, 0, 0.3118], ["Cl", "4i", 0.4889, 0, 0.766]], "relaxed_in": "r²SCAN+rVV10", "starting_structure": "a calculated one from the Alexandria database"}, "ground_state": {"method": "r²SCAN+rVV10", "program": "our DFT code", "energy_above_hull_meV_per_atom": 55, "magnetic_order": "none"}, "notes_on_the_results": {"notes": ["Part of La 5d lies far down, among the s bands, which pull its lower mark down to −13.8 eV, and can pull its centre too, which comes out at −3.77 eV, so neither is given as a value.", "Energies are from the valence-band top, and states are counted down to −12 eV, or −17 for La 5d, Cd 4d and Cl 3p. A shell may have gaps between its marks, so its centre is a mean and needn't be a level. Weight in a distant band can pull a mark far out, and the centre too."]}, "run_times": {"this_property": ["Our DFT code, r²SCAN+rVV10 single point with density of states (11 atoms, 196 k-points, 1,568-point k-mesh for the density of states): 73 s on 16 vCPUs (Intel Xeon)."]}}